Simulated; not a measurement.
{"title": "A matched pair for the selective deposition of Mo: MoCl₅, with acetone as the inhibitor, on W(110) and on SiO₂", "precursor": "MoCl₅ [molybdenum pentachloride]", "inhibitor": "acetone", "series": ["Selective deposition: MoCl₅ [molybdenum pentachloride], after each inhibitor, on two surfaces. The first is bare W(110), and the second is amorphous SiO₂ with 4.1 OH per nm²"], "method": "Plane-wave PAW DFT, on periodic slabs. Learned potentials quenched any glass and proposed the poses and paths, and r²SCAN+rVV10 refined the lowest, so it gives the structures, bond lengths and charges. The other functionals' energies are single points on those structures, with hybrids only where the slab has a gap. A lower pose or path may exist, and only a few sorts of first reaction were searched. On a layer those were up to three sorts at what is left of the surface, and one attack on the inhibitor.", "known_errors": "Such calculations failed our test of whether they predict a measured selectivity. A kinetic rule, which we fixed beforehand, turned their energies into a call of growth on one surface, on the other, or with no selectivity. It was right for 22 of 50 published cases (44%), where always saying “no selectivity” is right for 25. Of the 25 selective cases it got 6 and had 3 backwards, and it called 9 of the other 25 selective. Where all the functionals agreed it was right for 19 of 38. On 24 further cases it got 11, as does that same guess. This tests the slabs, the energies and that rule together, and says nothing of any one energy's accuracy. The simpler comparisons of rates that are given here weren't tested themselves, and neither they nor the methods' agreement should be read as a forecast of whether or where a film grows. Each surface is one small, ideal patch, which is taken to stay as it is. A rate is that of the most reactive site that was found, however scarce, so a face with few such sites can seem as reactive as one with many. Steps, grain boundaries, dirt, later reactions, the precursor's decomposition in the gas and the growth of nuclei are left out, so a ratio of first steps' rates isn't a film's selectivity. This method's transition states missed our check against measurements: r²SCAN+rVV10 put 18 of 19, mostly of small molecules on silicon and metals, lower against the gas than experiments do, and was off by 0.38 eV on average (76% of their mean size, or 3.7 decades in a rate at 250 °C), and rev-vdW-DF2 by 0.30 eV (59%). A second check judged r²SCAN+rVV10's mean errors by pass marks that we fixed beforehand. Its measurements are mostly of small molecules, and its desorptions mostly of weakly bound ones, near 200 K. The 55 free-energy barriers to desorption from metals were 22% off, mostly too high, which passes, but is no better than guessing one value for all (rev-vdW-DF2 was 30% off, mostly too low, and misses). Without Au and Ag r²SCAN+rVV10's error is 32%, which would miss. The 31 on bare oxides and graphite were 18% off, which passes (rev-vdW-DF2 was 29% off, and misses). The 20 prefactors of desorption were 1.5 decades off, mostly too high, which only just passes, but is no better than guessing one value for all. The 16 free-energy barriers to a first reaction on metals were 26% off, mostly too low, which misses (rev-vdW-DF2 was 26% off, mostly too low, and misses). The 14 free-energy barriers to a layer's decomposition on metals were 51% off, mostly too high, which misses, and is no better than guessing one value for all (rev-vdW-DF2 was 50% off, and misses). The worst was four times too high, in a perfect layer that left its fragments no free site, and 3 more layers gave no value. The 10 chances that a precursor reacts at a collision were 4.2 decades off, too high in 8, which misses, and is no better than guessing one value for all (rev-vdW-DF2 was 4.0 decades off, too high in 8, and misses). About half of those references are our estimates from the dose that saturates a face, whereas the calculation is for its best site. The 12 chances that H₂ or CH₄ reacts at a collision with a metal were 1.6 decades off, too high in 12, which passes (rev-vdW-DF2 was 1.0 decades off, too high in 10, and passes). The 43 full layers' densities were 27% off, which misses. On metals the outcome was right for 42 of 43 molecules that react on heating, and 18 of 27 that leave whole, which misses. Another 5 of its slowest cases hadn't ended. No rate was checked for a precursor of Mo, Ru or Hf, on a native oxide, or for any precursor on a layer. The SiO₂ slab isn't in its lowest form. The values here count from the slab as it was prepared, unless they say otherwise.", "definitions": "Energies are electronic ones, in eV, with no zero-point term. A binding energy, a top and a reaction energy count from the surface and the molecule apart, and are negative where they lie lower. A reaction's top is its highest saddle, or what stands in for one, and its products may lie higher still. Its barrier is that top above the whole molecule's bound state, as it's given. No barrier was searched between that state and the gas or a path's start, so the desorption barrier is taken as the binding's size. A reaction's values are those of the site where its path was followed, and its product may lie lower at another. A table of the fastest reaction's rates takes each method's own fastest at each temperature. But on a layer each reaction's way in from the gas was followed too, and gives the top where it's the harder step. A star marks what is bound to the surface, and ·H a molecule or ligand that has taken up a hydrogen.", "rates": {"about": "Rates are by transition-state theory, from each named method's energies on r²SCAN+rVV10's structures, with a value for each temperature. The spread is the range of the methods' logarithms. rev-vdW-DF2 and optB88-vdW are close kin, so their agreement shows little. Gases are ideal, with their translation, rigid rotation, symmetry number and spin. Calculated vibrations are r²SCAN+rVV10's harmonic ones, of the whole molecule and of the surface's light atoms that it engages. A small imaginary one counts as real, and any under 50 cm⁻¹ is raised to that. Vibrations from the clean face are r²SCAN+rVV10's harmonic ones for the same sort of state without the inhibitor, so they leave out any entropy that crowding takes. Estimated vibrations come from a rule of ours, which turns a gas's rigid motions into soft vibrations and is fitted to calculated ones, so their prefactors are only typical ones. On 919 calculated states, most of them outside that fit, it misses the free energy's thermal part by 12% on average (about 13-fold in a rate at 280 °C), and by far more with bulky ligands, so it's shifted to match a like calculated state where there is one. Every site is taken to cover 0.2 nm², to match the calculated one, to ignore its neighbours and to trap each molecule that strikes it while it's empty. Desorption follows from that by detailed balance. “At once” marks a constant over kT/h, about 10¹³ s⁻¹, where this theory fails and no spread is given. A reaction's rate is how fast an unreacted site is converted for good, if that were its only reaction. A product can fall back until its by-product leaves, or until a further step uses it up, which is assumed to take a second. Only the time that a site spends unreacted is counted, so a rate can exceed that step's. An H atom that splits off an arriving molecule on a metal is assumed not to return. The rate includes the wait for a molecule, so it can't exceed the collisions, and methods that all reach that limit may still differ on the barrier. Tunnelling, other conformers and a weakly bound molecule's free gliding are left out, so the spread isn't the whole error. These are single steps on an ideal face, and not rates of growth.", "celsius": [250, 400, 550], "pressures_Pa": {"precursor": 10, "inhibitor": 100}}, "surfaces": {"W(110)": {"is": "bare W(110)", "work_function_eV": {"r²SCAN+rVV10": 4.99}}, "SiO₂": {"is": "amorphous SiO₂ with 4.1 OH per nm²", "note": "This is one patch of 1.5 nm² of one glass, whose sites differ from each other and from other patches'. It has strained small rings, and hollows about 5 Å deep.", "slab's_band_edges_from_the_vacuum_eV": {"r²SCAN+rVV10": {"highest_filled": -8.15, "lowest_empty": -1.93}, "HSE06-D3(BJ)": {"highest_filled": -9.09, "lowest_empty": -1.75}}}}, "precursor_on_the_clean_surfaces": {"W(110)": {"cell": "1.13 nm², 64 atoms before the gas, 3×3 k-points and 510 eV", "doubts": ["Some of these results are doubtful; see the notes after them."], "whole_molecule": {"held_by": "4 bonds between its Mo and the face's W and 6 bonds between its Cl and the face's W", "shortest_distances_Å": {"its Mo to the face's W": 2.74, "its Cl to the face's W": 2.42}, "its_most_stretched_bond": "Mo–Cl, by 18%", "bader_charge_of_the_bound_molecule_e": -1.73, "binding_energy_eV": {"r²SCAN+rVV10": -6.79, "rev-vdW-DF2": -6.19, "optB88-vdW": -6.05, "spread": "0.74 eV (11%)"}, "vibrations": "calculated", "desorption": {"log10_prefactor_per_second_at_400_C": 18.0, "log10_rate_constant_per_second": {"r²SCAN+rVV10": [-46.1, -31.8, -22.7], "rev-vdW-DF2": [-40.3, -27.3, -19.1], "optB88-vdW": [-39.0, -26.3, -18.2], "spread": [7.1, 5.5, 4.5]}}}, "fastest_reaction_by_r²SCAN+rVV10_at_400_C": {"equation": "MoCl₅ → MoCl₄* + Cl*", "doubts": ["Some of these results are doubtful; see the notes after them."], "sort": "scission of its Mo–Cl bond", "lengths_at_its_top_Å": {"Mo–Cl, parting": 2.69}, "bader_charge_of_the_gas's_atoms_at_its_end_e": -1.92, "vibrations": "calculated", "log10_prefactor_per_second_at_400_C": 12.5, "notes_on_the_results": {"doubts": ["By r²SCAN+rVV10 at 400 °C its product mostly falls back, so its rate rests on the assumed further step, and would be higher if that is quicker, as when its parts move apart on the metal or one of them desorbs."]}}, "notes_on_the_results": {"doubts": ["The search for poses also met a reacted state (MoCl₅ → MoCl₃* + Cl* + Cl*) at about -7.4 eV in r²SCAN+rVV10, below the bound molecule and every product on the surface that is given. No path to it is given, so the molecule may be held more firmly than these values and rates suggest."]}}, "SiO₂": {"cell": "1.45 nm², 101 atoms before the gas, 1×1 k-points and 540 eV", "whole_molecule": {"held_by": "1 bond between its Mo and the face's O and 1 hydrogen bond between its Cl and the face's H", "shortest_distances_Å": {"its Mo to the face's O": 2.28, "its Cl to the face's H": 2.11}, "bader_charge_of_the_bound_molecule_e": -0.04, "binding_energy_eV": {"r²SCAN+rVV10": -1.08, "rev-vdW-DF2": -0.9, "optB88-vdW": -1.18, "HSE06-D3(BJ)": -1.15, "spread": "0.28 eV (26%)"}, "vibrations": "calculated", "desorption": {"log10_prefactor_per_second_at_400_C": 17.6, "log10_rate_constant_per_second": {"r²SCAN+rVV10": [8.3, 10.4, 11.7], "rev-vdW-DF2": [10.0, 11.7, 12.8], "optB88-vdW": [7.4, 9.7, 11.1], "HSE06-D3(BJ)": [7.6, 9.9, 11.3], "spread": [2.6, 2.0, 1.7]}}}, "fastest_reaction_by_r²SCAN+rVV10_at_400_C": {"equation": "O–H* + MoCl₅ → O–MoCl₄* + HCl", "doubts": ["Some of these results are doubtful; see the notes after them."], "sort": "exchange of its Cl with the face's O–H", "lengths_at_its_top_Å": {"O–H, parting": 1.83, "H–Cl, forming": 1.31, "Mo–O, forming": 1.96}, "reaction_energy_with_the_by_product_in_the_gas_eV": {"r²SCAN+rVV10": -0.2, "rev-vdW-DF2": -0.15, "optB88-vdW": -0.4, "HSE06-D3(BJ)": -0.35, "spread": "0.25 eV (125%)"}, "the_same_with_the_product_settled_to_a_lower_form_which_the_rates_do_not_use_eV": {"r²SCAN+rVV10": -0.67, "rev-vdW-DF2": -0.5, "optB88-vdW": -0.65, "HSE06-D3(BJ)": -0.72, "spread": "0.22 eV (33%)"}, "desorption_barrier_of_the_by_product_eV": {"r²SCAN+rVV10": 0.34, "rev-vdW-DF2": 0.31, "optB88-vdW": 0.4, "HSE06-D3(BJ)": 0.37, "spread": "0.09 eV (26%)"}, "vibrations": "calculated", "log10_prefactor_per_second_at_400_C": 13.3, "notes_on_the_results": {"doubts": ["Another proposed path, which might be lower, came to nothing in DFT."]}}, "other_reactions": [{"equation": "MoCl₅ → MoCl₄* + Cl*", "no_result": "DFT followed it, but its top, its product or its rate was unsound, so its values are left out. As calculated it wasn't clearly faster than those that are given, though it might be."}]}}, "inhibitor_on_the_clean_surfaces": {"W(110)": {"cell": "1.13 nm², 64 atoms before the gas, 3×3 k-points and 540 eV", "doubts": ["Some of these results are doubtful; see the notes after them."], "whole_molecule": {"held_by": "1 bond between its C and the face's W and 3 bonds between its O and the face's W", "shortest_distances_Å": {"its C to the face's W": 2.18, "its O to the face's W": 2.12}, "its_most_stretched_bond": "C–O, by 24%", "bader_charge_of_the_bound_molecule_e": -0.99, "binding_energy_eV": {"r²SCAN+rVV10": -2.24, "rev-vdW-DF2": -1.94, "optB88-vdW": -1.93, "spread": "0.31 eV (14%)"}, "vibrations": "calculated", "desorption": {"log10_prefactor_per_second_at_400_C": 18.5, "log10_rate_constant_per_second": {"r²SCAN+rVV10": [-2.4, 2.3, 5.2], "rev-vdW-DF2": [0.5, 4.5, 7.0], "optB88-vdW": [0.6, 4.6, 7.1], "spread": [3.0, 2.3]}}}, "fastest_reaction_by_r²SCAN+rVV10_at_400_C": {"equation": "acetone → C₃H₅O* + H*, by C–H scission", "doubts": ["Some of these results are doubtful; see the notes after them."], "sort": "scission of one of its C–H bonds", "bader_charge_of_the_gas's_atoms_at_its_end_e": -1.66, "reaction_energy_eV": {"r²SCAN+rVV10": -2.92, "rev-vdW-DF2": -2.45, "optB88-vdW": -2.27, "spread": "0.65 eV (22%)"}, "vibrations": "calculated", "log10_prefactor_per_second_at_400_C": 13.2, "notes_on_the_results": {"doubts": ["Its reaction energy is that of a lower form of the product, to which no way was calculated."]}}, "notes_on_the_results": {"doubts": ["The bound molecule has a bond far longer than in the gas (C–O, by 24%), so it's only loosely called whole."]}}, "SiO₂": {"cell": "1.45 nm², 101 atoms before the gas, 1×1 k-points and 540 eV", "whole_molecule": {"held_by": "2 hydrogen bonds between its O and the face's H", "shortest_distances_Å": {"its O to the face's H": 1.71}, "bader_charge_of_the_bound_molecule_e": 0.07, "binding_energy_eV": {"r²SCAN+rVV10": -1.16, "rev-vdW-DF2": -1.14, "HSE06-D3(BJ)": -1.2, "ωB97M-V": -1.14}, "vibrations": "calculated", "desorption": {"log10_prefactor_per_second_at_400_C": 17.3, "log10_rate_constant_per_second": {"r²SCAN+rVV10": [7.3, 9.6, 11.0], "rev-vdW-DF2": [7.6, 9.8, 11.1], "optB88-vdW": [6.0, 8.6, 10.1], "HSE06-D3(BJ)": [6.9, 9.3, 10.7], "ωB97M-V": [7.5, 9.7, 11.1], "spread": [1.6, 1.2, 1.0]}}}, "fastest_reaction_by_r²SCAN+rVV10_at_400_C": {"equation": "acetone → C₃H₆O*, with new covalent bonds", "sort": "a reaction in which the face's O–Si bond parts", "lengths_at_its_top_Å": {"O–Si, parting": 1.94, "C–O, forming": 1.89, "O–Si, forming": 1.8}, "bader_charge_of_the_gas's_atoms_at_its_end_e": -0.21, "reaction_energy_eV": {"rev-vdW-DF2": -1.11, "optB88-vdW": -1.26, "HSE06-D3(BJ)": -1.28, "ωB97M-V": -1.32}, "vibrations": "calculated and estimated", "log10_prefactor_per_second_at_400_C": 11.4}, "other_reactions": [{"equation": "O–H* + acetone → O–(acetone·H)*", "doubts": ["Some of these results are doubtful; see the notes after them."], "r²SCAN+rVV10": {"reaction_energy_eV": -0.64}, "notes_on_the_results": {"doubts": ["At 400 °C its product mostly falls back.", "Its reaction energy is that of a lower form of the product, to which no way was calculated."]}}]}}, "inhibitor_layers": {"W(110)": {"form": "a layer of C₃H₅O from acetone, held by C–W and O–W bonds (acetone → C₃H₅O* + ½ H₂)", "molecules_in_the_cell": 7, "molecules_per_nm2": 4.7, "height_Å": 4.3, "bonds_to_the_face": {"C–W": {"for_each_molecule": 3.1, "mean_Å": 2.38}, "O–W": {"for_each_molecule": 2.0, "mean_Å": 2.15}}, "share_of_the_face_hidden_from_above": 0.95, "widest_opening_with_one_missing_Å": 3.5, "energy_of_adding_the_first_eV": {"r²SCAN+rVV10": -2.08, "rev-vdW-DF2": -1.84, "optB88-vdW": -1.78, "spread": "0.30 eV (14%)"}}, "SiO₂": {"no_layer": "No layer was built, since by r²SCAN+rVV10 the whole molecule leaves within a second even at 100 °C, and no reaction that was found would leave a lasting product within an hour at 1 kPa and up to 400 °C."}}, "precursor_on_a_full_layer": {"W(110)": {"cell": "1.48 nm², with 147 atoms in the slab and its layer, 2×2 k-points and a cutoff of 540 eV", "doubts": ["Some of these results are doubtful; see the notes after them."], "whole_molecule": {"held_by": "the charge that it has traded with the surface, with no bond or hydrogen bond, going by distances", "shortest_distances_Å": {"its Cl to an inhibitor's H": 2.53}, "height_of_its_Mo_above_the_undisturbed_layer's_highest_heavy_atom_Å": 2.1, "bader_charge_of_the_bound_molecule_e": -0.84, "binding_energy_eV": {"r²SCAN+rVV10": -1.95, "rev-vdW-DF2": -1.53, "optB88-vdW": -1.77, "spread": "0.42 eV (22%)"}, "vibrations": "estimated", "desorption": {"log10_prefactor_per_second_at_400_C": 16.8, "log10_rate_constant_per_second": {"r²SCAN+rVV10": [-0.6, 3.3, 5.8], "rev-vdW-DF2": [3.4, 6.5, 8.3], "optB88-vdW": [1.2, 4.7, 6.9], "spread": [4.0, 3.2, 2.5]}}}, "note_on_the_rates": "They take the molecule to wait as the bound ion, whose coverage isn't known. An empty site's rate, which is an upper limit, has a log10 of 3.5 at 400 °C in r²SCAN+rVV10.", "other_reactions": [{"equation": "MoCl₅ → MoCl₄* + Cl*", "doubts": ["Some of these results are doubtful; see the notes after them."], "r²SCAN+rVV10": {"reaction_energy_eV": -1.76}, "notes_on_the_results": {"doubts": ["At 400 °C its product mostly falls back.", "Its saddle wasn't followed down to the reactants and the products.", "Its product has a MoCl₄ with no bond to the face or the layer. Whether that would stay wasn't calculated.", "The search moved inhibitors by up to 1.7 Å across the face, and the energies include that. No barrier to those moves was calculated, so the layer may block more than this shows."]}}], "notes_on_the_results": {"doubts": ["The bound precursor is partly or wholly an ion, with no bond to the face or the layer. Such ions repel, so this binding holds only for about one to a cell, and doesn't show that they would fill the sites. No hybrid checked that transfer of charge, which semilocal functionals tend to overstate."]}}}, "precursor_on_a_layer_with_one_molecule_missing": {"W(110)": {"cell": "1.48 nm², with 138 atoms in the slab and its layer, 2×2 k-points and a cutoff of 540 eV", "doubts": ["Some of these results are doubtful; see the notes after them."], "not_searched": ["No further reaction was searched, since in the learned potential the precursor reacts freely with the face itself."], "whole_molecule": {"held_by": "bonding of its Cl to the face's W and bonding of its Mo to the face's W", "shortest_distances_Å": {"its Cl to the face's W": 2.4, "its Mo to the face's W": 2.81}, "height_of_its_Mo_above_the_undisturbed_layer's_highest_heavy_atom_Å": -0.8, "bader_charge_of_the_bound_molecule_e": -1.51, "binding_energy_eV": {"r²SCAN+rVV10": -2.94, "rev-vdW-DF2": -2.56, "optB88-vdW": -2.75, "spread": "0.38 eV (13%)"}, "vibrations": "estimated", "desorption": {"log10_prefactor_per_second_at_400_C": 18.7, "log10_rate_constant_per_second": {"r²SCAN+rVV10": [-8.9, -2.8, 1.1], "rev-vdW-DF2": [-5.3, 0.1, 3.5], "optB88-vdW": [-7.1, 2.3]}}}, "fastest_reaction_by_r²SCAN+rVV10_at_400_C": {"equation": "MoCl₅ → MoCl₄* + Cl*", "doubts": ["Some of these results are doubtful; see the notes after them."], "sort": "scission of its Mo–Cl bond", "lengths_at_its_top_Å": {"Mo–Cl, parting": 3.21}, "reaction_energy_eV": {"r²SCAN+rVV10": -2.55, "rev-vdW-DF2": -2.19, "optB88-vdW": -2.34, "spread": "0.36 eV (14%)"}, "vibrations": "from the clean face and estimated", "log10_prefactor_per_second_at_400_C": 13.2, "notes_on_the_results": {"doubts": ["By r²SCAN+rVV10 at 400 °C its product mostly falls back, so its rate rests on the assumed further step, and would be higher if that is quicker, as when its parts move apart on the metal or one of them desorbs.", "The search moved inhibitors by up to 2.5 Å across the face, and the energies include that. No barrier to those moves was calculated, so the layer may block more than this shows."]}}, "notes_on_the_results": {"doubts": ["The search moved inhibitors by up to 2.4 Å across the face, and the energies include that. No barrier to those moves was calculated, so the layer may block more than this shows."]}}}, "comparison": {"about": "These are calculated steps on ideal slabs, and no forecast of whether or where a film grows, even where the methods agree. A rule that we built on such steps called 22 of 50 published cases of selective deposition rightly (44%), where always saying “no selectivity” gets 25. What follows comes from the same states as the rates above. The precursor's uptake is how often an empty site gains it for at least a second. Where the bound molecule stays that long, every collision is assumed to count, less any that a calculated saddle before that state turns back. Otherwise it's the collisions times the chance of its likeliest reaction that leaves its central atom there. It has a range where a product can fall back or carry that atom off, or where the whole molecule, if it ignored its neighbours, would fill most sites but leaves within a second, as the further step that uses that state up takes a second or no time. Where r²SCAN+rVV10 has a by-product leave within that second, its calculated exit is the further step, and gives no range. By our own criterion the inhibitor stays where a lone molecule takes the layer's form within 100 s at 100 Pa, and then can't return to the gas within a second. A form that loses an H to a metal, or an acidic one to a bare metallic nitride's N or a metal's adsorbed O (whose hop to the metal is assumed), stays instead unless it's over 0.2 eV uphill in free energy, with that H adsorbed or gone as H₂ at 0.1 Pa, and always where we lack the H's energy. The layer is then taken to be complete, unless heat removes one of its molecules, or takes one over the top of a scission on a metal (other than a β hydrogen's), within a second, which may only thin it, and the precursor then has no rate. Nor has it where a form that wouldn't last crosses such a top, or loses one of two fragments other than H, sooner than it returns to the gas. Otherwise, where no form stays the surface is taken to be clean, though a few molecules may still break there, and where only another form does, whose layer wasn't calculated, the precursor has no rate. A layer is full by our own cut-off on what a further molecule gains, and a missing molecule's site is as it was before the inhibitor came. Further bonds, cross-links and reactions of a molecule's leftover ligands are left out, and only a few sorts of loss were searched. A form that has given off a by-product is assumed not to return, though on a hydroxylated oxide it might, by taking a neighbouring OH's proton.", "the_inhibitor's_fate": {"W(110)": {"note": "These leave out its decomposition, which has no calculated rate.", "r²SCAN+rVV10": ["stays unless it decomposes", "stays unless it decomposes", "stays but may not fill its layer"], "rev-vdW-DF2": ["stays unless it decomposes", "stays unless it decomposes", "stays but may not fill its layer"], "optB88-vdW": ["stays unless it decomposes", "stays unless it decomposes", "stays but may not fill its layer"]}, "SiO₂": {"r²SCAN+rVV10": ["reacts too slowly to stay", "reacts too slowly to stay", "doesn't stay"], "rev-vdW-DF2": ["reacts too slowly to stay", "reacts too slowly to stay", "doesn't stay"], "optB88-vdW": ["reacts too slowly to stay", "reacts too slowly to stay", "doesn't stay"], "HSE06-D3(BJ)": ["reacts too slowly to stay", "reacts too slowly to stay", "reacts too slowly to stay"], "ωB97M-V": ["reacts too slowly to stay", "reacts too slowly to stay", "reacts too slowly to stay"]}}, "log10_of_the_precursor's_uptake_on_W(110)_over_that_on_SiO₂": {"without the inhibitor": {"r²SCAN+rVV10": [1.0, 1.8, 2.2], "rev-vdW-DF2": [2.0, 2.5, 2.8], "optB88-vdW": [0.0, 0.4, 1.0], "spread": [2.0, 2.1, 1.8]}}, "at_400_C": {"the inhibitor": "By r²SCAN+rVV10, on W(110) the inhibitor stays unless it decomposes, and on SiO₂ it reacts too slowly to stay. On W(110) no rate is given for the layer's loss by heat or H₂.", "without the inhibitor": "By r²SCAN+rVV10, on W(110) the precursor binds by 6.8 eV and stays, and is assumed to be taken up at every collision, which is an upper limit, as any barrier on its way in is left out. On SiO₂ the precursor is taken up by reacting (O–H* + MoCl₅ → O–MoCl₄* + HCl), at about 10^2 s⁻¹. On SiO₂ that reaction may have an easier way than the one that is given, so the rate may be too low. Its calculated uptake is at least tenfold faster on W(110) by r²SCAN+rVV10 and rev-vdW-DF2, but within tenfold on the two by optB88-vdW. It's over 1 s⁻¹ on both by all 3 methods."}}, "run_times": {"about": "Measured hours of all the calculations that this pair draws on, most of which other records share. A card is a GPU.", "programs": ["dft", "dft", "PET-MAD-S 1.6.0", "simple-dftd3 1.7"], "r²SCAN+rVV10": {"core_hours": 886.9}, "rev-vdW-DF2": {"core_hours": 111.12}, "optB88-vdW": {"core_hours": 99.98}, "HSE06-D3(BJ)": {"core_hours": 11.73, "card_hours": 0.06}, "ωB97M-V": {"core_hours": 26.74, "card_hours": 0.01}, "searches, and other runs": {"core_hours": 206.2, "card_hours": 0.18}}}